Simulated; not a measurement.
{"formula": "Ba2NdNbO6", "space_group": "C2/m", "property": "effective masses", "method": {"name": "r²SCAN without spin–orbit coupling or phonons, as the bare bands' conductivity masses, averaged over each edge's carriers at 300 K", "program": "Our DFT code and BoltzTraP2 26.3.1"}, "notes": ["A carrier's mass is the harmonic mean over directions.", "The distance to the next band is the least at one k-point, among the states within 0.1 eV of the edge.", "Real 4f levels, which are left out, can lie within the gap, and then take the place of a band edge.", "Coordinates of k are in the reciprocal axes of the conventional cell.", "The remaining notes are on the crystal's structure and ground state.", "Nd is calculated as trivalent, with its 4f electrons held in the core, so their moment and levels are left out. Its PAW file is pslibrary's, regenerated with an added f projector that was set by agreement with VASP.", "The gap in r²SCAN is usually too narrow, but the 4f levels that are left out, above all Pr's and Tb's, can really lie inside a wide gap, and make the real one narrower still."], "caution": "Some of these results are doubtful; see the notes after them.", "structure": {"cell": {"a": 10.483, "b": 6.064, "c": 6.119, "beta": 125.28}, "sites": [["Ba", "4i", 0.2486, 0, 0.7434], ["Nd", "2a", 0, 0, 0], ["Nb", "2d", 0, 0.5, 0.5], ["O", "4i", 0.271, 0, 0.2061], ["O", "8j", 0.0351, 0.2678, 0.3072]], "relaxed_in": "r²SCAN", "starting_structure": "a measured one from the Crystallography Open Database"}, "values": {"electron_mass_mₑ": 0.75, "electron_masses_by_direction_mₑ": {"along b": 0.5, "at 3° from c": 0.54, "at 3° from the normal to the bc plane": 5.8}, "electron_density_of_states_mass_mₑ": 1.4, "effective_density_of_conduction_states_at_300_K_per_cm3": 4.3e+19, "conduction_bottom_at": "zone-boundary point k = (1, 0, 0)", "distance_to_the_next_conduction_band_eV": 0.09, "hole_mass_mₑ": 3.5, "hole_masses_by_direction_mₑ": {"at 24° from c": 2.8, "at 24° from the normal to the bc plane": 3.4, "along b": 5.0}, "hole_density_of_states_mass_mₑ": 11, "effective_density_of_valence_states_at_300_K_per_cm3": 9.3e+20, "valence_top_at": "near k = (0.66, 0.41, −0.57)", "distance_to_the_next_valence_band_eV": 0.06}, "ground_state": {"method": "r²SCAN", "program": "our DFT code", "energy_above_hull_meV_per_atom": 0, "magnetic_order_without_4f_moments": "none"}, "notes_on_the_results": {"notes": ["The valence band comes within 0.02 eV of its top at a point near k = (0.38, 0.38, −0.52) too.", "A check of the slopes at some points suggests that the interpolation makes the holes about 9% too light."], "on_the_method": {"known_error": "We have no test on bands as narrow as its holes', whose masses depend strongly on the functional, and whose real carriers often hop as small polarons."}}, "run_times": {"this_property": ["Our DFT code, r²SCAN single point with band energies, 2 runs (10 atoms, 4×4×4 k-mesh): 8 s (bands at 1 k-point) and 15 s (bands at 100 k-points) on 4 vCPUs (AMD EPYC).", "Our DFT code, r²SCAN single point with band energies, 4 runs (10 atoms, 4×4×4 k-mesh): from 8 s (bands at 258 k-points) to 13 s (bands at 289 k-points) on 16 vCPUs (AMD EPYC), summing to 41 s.", "BoltzTraP2, band interpolation and Boltzmann transport (10 atoms, 9 bands, 611 irreducible k-points): 10 s on 4 vCPUs (Intel Xeon).", "Together these used 13 vCPU-minutes."]}}